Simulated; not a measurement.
{"formula": "HfZr2Co", "space_group": "Pnma", "property": "relaxed structure and formation energy", "method": {"name": "r²SCAN", "program": "dft", "known_error": "On alloys and other crystals with few anions or none in our tests, it missed measured formation enthalpies by 0.05 eV per atom and volumes by 1.5% on average. Its competing phases and elements may have used any of our builds. Put on one zero, their energies agreed within 0.13 meV per atom in nine of ten, but about one magnetic run in fifty ended in another state."}, "notes": ["A learned potential took the relaxation's first steps, and DFT finished it. No distortion of lower symmetry was looked for, except any that an order of spins or orbitals brings, so the crystal may be unstable against one.", "The values with spin–orbit coupling rest on a further run, with no atom moved. All the others leave it out.", "The hull is built from a list of measured and predicted phases of these elements, in the same method. Most of those were relaxed by a learned potential and then loosely by DFT, which in a few left the potential's cell as it was.", "In our tests the cohesive energies of 22 transition metals missed by 0.4 eV per atom on average, and a compound carries its elements' errors in proportion.", "The states at the Fermi level are averaged over about 0.1 eV.", "The formation energy is relative to hcp Hf, ω-Zr (lower in r²SCAN than its usual form) and ferromagnetic fcc Co (lower in r²SCAN than its usual form).", "r²SCAN puts the magnetic metals Cr, Fe and Co too low in energy beside many of their compounds, so one that has been made can seem unstable, most of all where that element is among its competing phases. In our tests, the formation energies of CoSb, Co₂P, Zr₂Co, HfCo₂, FeGe, FeSi and Cr₃Si lay about 0.1 to 0.2 eV per atom above measured ones, but those of Pt's alloys with Cr or Fe (CrPt₃, FePt, FePt₃ and Fe₃Pt) lay about as far below."], "values": {"formation_energy_eV_per_atom": -0.115, "energy_above_hull_meV_per_atom": 91, "cohesive_energy_eV_per_atom": 5.73, "band_gap_eV": 0.0, "states_at_fermi_level_per_eV_per_atom": 1.2, "unenhanced_sommerfeld_coefficient_mJ_per_K2_per_mol_of_atoms": 2.83, "density_g_per_cm3": 8.78, "volume_Å3_per_atom": 19.86, "magnetic_order": "none", "formation_energy_with_spin_orbit_eV_per_atom": -0.118, "band_gap_with_spin_orbit_eV": 0.0, "states_at_fermi_level_with_spin_orbit_per_eV_per_atom": 1.2, "dimensions_of_bonding": 3, "is_polar": false, "nearest_neighbours_Å": {"Hf–Co": 2.52, "Zr–Co": 2.55}, "neighbours": {"Hf": "2 Co at 2.52 and 2.56 Å (143° apart), 2 Hf at 3.23 Å and 10 Zr at 3.30 to 3.49 Å [1 more Co at 3.43 Å]", "Zr": "3 Co (1 at 2.55, 1 at 2.56 and 1 at 3.21 Å, the nearest two 91° apart), 6 Zr at 3.16 to 3.42 Å and 5 Hf at 3.30 to 3.49 Å", "Co": "2 Hf at 2.52 and 2.56 Å and 6 Zr (2 at 2.55, 2 at 2.56 and 2 at 3.21 Å)"}, "shortest_distances_of_other_pairs_Å": {"Co–Co": 3.64}, "lowest_mixture_of_other_formulas": [{"formula": "HfCo", "space_group": "Pm-3m", "share_of_atoms": 0.5, "formation_energy_eV_per_atom": -0.412, "structure_is_from": "the Materials Project"}, {"formula": "Zr", "share_of_atoms": 0.5}], "energy_above_that_mixture_meV_per_atom": 91}, "structure": {"cell": {"a": 6.123, "b": 9.117, "c": 5.691}, "sites": [["Hf", "4c", 0.0372, 0.25, 0.1582], ["Zr", "8d", 0.1823, 0.0626, 0.6693], ["Co", "4c", 0.386, 0.25, 0.9223]], "relaxed_in": "r²SCAN", "before_relaxation": {"source": "a calculated one from the Alexandria database", "space_group": "Pnma", "cell": {"a": 6.133, "b": 9.124, "c": 5.699}, "sites": [["Hf", "4c", 0.0377, 0.25, 0.1611], ["Zr", "8d", 0.1907, 0.0603, 0.6585], ["Co", "4c", 0.3872, 0.25, 0.9172]]}}, "notes_on_the_results": {"notes": ["Another structure of this formula, one from Alexandria in space group Cmcm, lies 22 meV per atom below the crystal. That structure has a formation energy of −0.137 eV per atom and 19.5 Å³ per atom, and is listed with 8 atoms in its primitive cell. On its own mesh of k-points, that structure's gap is zero in r²SCAN.", "No lower state came from starting with parallel or opposed spins."]}, "run_times": {"relaxation_and_ground_state": ["The learned potential PET-OMat, first guess at the structure, which DFT may not use (16 atoms): 9 s on 4 vCPUs (AMD EPYC).", "r²SCAN single point, 2 runs (16 atoms): 20 s (96 k-points, light settings) and 26 s (36 k-points, spin-polarised) on 4 vCPUs (AMD EPYC).", "r²SCAN single point, 9 runs: from 15 s (16 atoms, 96 k-points, spin-polarised, light settings) to 75 s (32 atoms, 48 k-points, spin-polarised, light settings) on 16 vCPUs (Intel Xeon), summing to 5.8 min.", "r²SCAN relaxation (16 atoms, 120 k-points, 7 steps): 31 s on 16 vCPUs (Intel Xeon).", "r²SCAN single point with band energies (16 atoms, 150 k-points, bands at 143 k-points): 49 s on 16 vCPUs (Intel Xeon).", "r²SCAN single point with density of states (16 atoms, 64 k-points, 512-point k-mesh for the density of states): 23 s on 16 vCPUs (Intel Xeon).", "r²SCAN+SOC single point with density of states (16 atoms, 64 k-points, 512-point k-mesh for the density of states): 3.4 min on 16 vCPUs (Intel Xeon).", "Together these used 3.0 vCPU-hours."]}}